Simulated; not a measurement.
{"formula": "SrP2", "space_group": "P2_1/c", "property": "Bader charges", "method": {"name": "r²SCAN, with Bader's analysis of the density", "program": "our DFT code", "known_error": "In our tests on over 100 crystals, our DFT code's and VASP's mean charges of an element differed by 0.01 e in the median, and by about 0.3 e at most, in perchlorates, where our DFT code's match a calculation with all the electrons."}, "notes": ["A Bader charge is not an oxidation state: in a salt it's usually smaller, and in an alloy it also counts how the atoms share the space.", "Our own script averages the atoms' charges, and gives any maximum of the density on a bond between two like atoms of a non-metal or metalloid to those atoms."], "structure": {"cell": {"a": 6.153, "b": 11.945, "c": 7.502, "beta": 126.83}, "sites": [["Sr", "2a", 0, 0, 0], ["Sr", "4e", 0.2907, 0.1667, 0.687], ["P", "4e", 0.1607, 0.6932, 0.3324], ["P", "4e", 0.2915, 0.6318, 0.9346], ["P", "4e", 0.4307, 0.6017, 0.2829]], "relaxed_in": "r²SCAN", "starting_structure": "a calculated one from the Materials Project"}, "values": {"mean_charges_e": {"Sr": 1.47, "P": -0.74}, "mean_basin_volumes_Å3": {"Sr": 19.5, "P": 27.0}}, "ground_state": {"method": "r²SCAN", "program": "our DFT code", "energy_above_hull_meV_per_atom": 0, "magnetic_order": "none"}, "notes_on_the_results": {"notes": ["The remaining notes are on the crystal's structure and ground state.", "At its size, the gap in r²SCAN is typically 20 to 40% too narrow, by our tests, and can be under half the real one."]}, "run_times": {"this_property": ["Our DFT code, r²SCAN single point with Bader charges (18 atoms, 108 k-points): 8 s on 16 vCPUs (AMD EPYC)."]}}